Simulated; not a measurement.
{"formula": "K4CdNp3O12", "space_group": "Im-3m", "property": "Bader charges", "method": {"name": "r²SCAN+U (U = 1 eV on Np), with Bader's analysis of the density", "program": "our DFT code", "known_error": "In our tests on over 100 crystals, our DFT code's and VASP's mean charges of an element differed by 0.01 e in the median, and by about 0.3 e at most, in perchlorates, where our DFT code's match a calculation with all the electrons."}, "notes": ["Sites are numbered by element in the order of the structure's list, and are given only where an element's atoms differ by 0.05 e or more.", "A Bader charge is not an oxidation state: in a salt it's usually smaller, and in an alloy it also counts how the atoms share the space.", "Our own script averages the atoms' charges, and gives any maximum of the density on a bond between two like atoms of a non-metal or metalloid to those atoms.", "The values leave out spin–orbit coupling.", "The remaining notes are on the crystal's structure and ground state.", "The ground state's moments on neptunium are the spins alone, without the orbital moments that spin–orbit coupling brings. The real moments on neptunium, and their order, may be quite different, or they may vanish.", "With spin–orbit coupling a gap in r²SCAN+U is usually too narrow, so it needn't be nearer the real one than the gap without.", "r²SCAN+U can choose the wrong magnetic order, or give one to a crystal that really has none."], "caution": "The crystal's structure or ground state is in some doubt; see the notes after the results.", "structure": {"cell": {"a": 8.503}, "sites": [["K", "8c", 0.25, 0.25, 0.25], ["Cd", "2a", 0, 0, 0], ["Np", "6b", 0, 0.5, 0.5], ["O", "12d", 0.25, 0, 0.5], ["O", "12e", 0.2723, 0, 0]], "relaxed_in": "r²SCAN+U (U = 1 eV on Np)", "starting_structure": "a calculated one from the Alexandria database"}, "values": {"mean_charges_e": {"K": 0.86, "Cd": 1.4, "Np": 2.83, "O": -1.11}, "charges_of_unlike_sites_e": {"O1": -1.15, "O2": -1.08}, "mean_basin_volumes_Å3": {"K": 18.2, "Cd": 14.7, "Np": 13.8, "O": 14.9}}, "ground_state": {"method": "r²SCAN+U", "program": "our DFT code", "energy_above_hull_meV_per_atom": 0, "magnetic_order": "antiferromagnetic"}, "notes_on_the_results": {"notes": ["The remaining notes are on the crystal's structure and ground state.", "The ground state's band edges weren't searched for again with spin–orbit coupling, so its gap with that may be too wide."]}, "run_times": {"this_property": ["Our DFT code, r²SCAN+U single point with Bader charges (40 atoms, 54 k-points, spin-polarised): 53 s on 16 vCPUs (AMD EPYC)."]}}